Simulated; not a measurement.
{"formula": "BaNi4Au8", "space_group": "I4/mmm", "property": "Mössbauer parameters", "of": {"nucleus": "197Au"}, "method": {"name": "r²SCAN", "program": "dft", "known_error": "Those of linear gold(I) were 11 to 38% too small, and those of square-planar gold(III) up to 1.9 mm/s off, most of all where the measured one is near zero. These runs use the DFT code's usual PAW data, as the ground state did."}, "notes": ["The hyperfine field rests on the calculated magnetic order, leaves out its orbital and dipolar parts, which can be as large, and isn't given as a value. It has hardly been tested at this nucleus, and may be several times off.", "Spin–orbit coupling is left out, which can move the gradients at and beside Au. In our tests it moved some heavy elements' by next to nothing, and Bi's in Bi₂Se₃ by over half.", "The gradients are those of the magnetic state, whose order, uneven filling of the orbitals or slight distortion can give a site a gradient or an asymmetry that the structure's symmetry forbids.", "A range runs over a site's atoms, which the magnetic state makes differ.", "The remaining notes are on the crystal's structure and ground state.", "r²SCAN can give a metal moments that are too large, or that the real one lacks, and can choose the wrong order."], "caution": "The crystal's structure or ground state is in some doubt; see the notes after the results.", "values": {"sites": {"Au1": {"isomer_shift_mm_per_s": null, "quadrupole_splitting_mm_per_s": {"from": 1.64, "to": 1.81}, "Vzz_1e21_V_per_m2": {"from": 14.5, "to": 15.5}, "asymmetry": {"from": 0.64, "to": 0.79}, "Vzz_axis": "at right angles to c (towards a neighbouring Au)", "contact_hyperfine_field_T": null}, "Au2": {"isomer_shift_mm_per_s": null, "quadrupole_splitting_mm_per_s": {"from": -2.09, "to": -1.94}, "Vzz_1e21_V_per_m2": {"from": -19.6, "to": -18.2}, "asymmetry": {"from": 0.17, "to": 0.2}, "Vzz_axis": "at right angles to c", "contact_hyperfine_field_T": null}}}, "structure": {"cell": {"a": 9.175, "c": 5.282}, "sites": [["Ba", "2a", 0, 0, 0], ["Ni", "8f", 0.25, 0.25, 0.25], ["Au", "8i", 0.3414, 0, 0], ["Au", "8j", 0.2737, 0.5, 0]], "relaxed_in": "r²SCAN", "starting_structure": "a guess, made by putting other elements into a known structure and scaling its cell"}, "ground_state": {"method": "r²SCAN", "program": "dft", "energy_above_hull_meV_per_atom": 114, "magnetic_order": "antiferromagnetic", "kind_of_order_is_decided_in_this_method": false}, "notes_on_the_results": {"notes": ["The parameters are for atoms at rest. Velocities are for the γ ray of 77.3 keV. The splitting has the sign of eQVzz, for the ground level's tabulated quadrupole moment Q of +547 mb (Stone, IAEA, INDC(NDS)-0833, 2021). A site's number counts its element's sites in the structure's order.", "At Au1 the isomer shift comes out as +1.49 to +1.55 mm/s.", "At Au1 the calculation gives a contact hyperfine field of size 0.0 to 41.2 T.", "At Au2 the isomer shift comes out as +2.10 to +2.16 mm/s.", "At Au2 the calculation gives a contact hyperfine field of size 0.0 to 24.2 T.", "By Löwdin's projections in the DFT code, Au1's d orbitals hold 9.75 electrons, and dxy + dx²−y² − (dxz + dyz)/2 − dz² is −0.01, with z along the axis of Vzz; Au2's d orbitals hold 9.72 electrons, and dxy + dx²−y² − (dxz + dyz)/2 − dz² is +0.03, with z along the axis of Vzz. These counts move charge from anions to cations, so they compare only between sites with like neighbours, and to about 0.03 electron. A positive imbalance makes Vzz more positive, but uneven p orbitals, which aren't counted, often outweigh it.", "The isomer shift is against a source in Pt, from the density at the nucleus by a straight line that is fitted to the measured shifts of 12 sites. It misses those by nearly a fifth of their range, so the shift isn't given as a value.", "The remaining notes are on the crystal's structure and ground state.", "The magnetic order is undecided, since the lowest states are too close to rank with confidence."]}, "run_times": {"this_property": ["r²SCAN single point with electric field gradients (26 atoms, 224 k-points, spin-polarised): 4.9 min on 16 vCPUs (Intel Xeon).", "r²SCAN single point with electric field gradients on a coarser k-mesh as a check (26 atoms, 128 k-points, spin-polarised): 3.5 min on 16 vCPUs (Intel Xeon).", "r²SCAN single point, with its SCF unconverged (26 atoms, 192 k-points, spin-polarised): 6.4 min on 16 vCPUs (Intel Xeon).", "r²SCAN single point (26 atoms, 192 k-points, spin-polarised): 12 min on 32 vCPUs (Intel Xeon).", "Together these used 10 vCPU-hours."]}}